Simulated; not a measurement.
{"formula": "Rb2NbBr2Cl4", "space_group": "I4/mmm", "property": "effective masses", "method": {"name": "r²SCAN+rVV10 without spin–orbit coupling or phonons, as the bare bands' conductivity masses, averaged over each edge's carriers at 300 K", "program": "The DFT code and BoltzTraP2 26.3.1", "known_error": "We have no test on magnets, whose masses depend strongly on the functional."}, "notes": ["A carrier's mass is the harmonic mean over directions.", "The distance to the next band is the least at one k-point, among the states within 0.1 eV of the edge.", "The masses are averaged over magnetic domains.", "A density-of-states mass is that of one band with both spins which would hold as many carriers.", "The moments are held in their order, which a real crystal may have lost at 300 K. Another order, even of nearly the same energy, can halve or double a heavy mass.", "Coordinates of k are in the reciprocal axes of the conventional cell.", "The remaining notes are on the crystal's structure and ground state.", "Without a U, the gap in r²SCAN+rVV10 of a compound with moments on an open d shell can be several times too narrow.", "r²SCAN+rVV10 can choose the wrong magnetic order, or give one to a crystal that really has none."], "caution": "Some of these results are doubtful; see the notes after them.", "structure": {"cell": {"a": 7.109, "c": 10.372}, "sites": [["Rb", "4d", 0, 0.5, 0.25], ["Nb", "2a", 0, 0, 0], ["Br", "4e", 0, 0, 0.2505], ["Cl", "8h", 0.2397, 0.2397, 0]], "relaxed_in": "r²SCAN+rVV10", "starting_structure": "a calculated one from the Alexandria database"}, "values": {"electron_mass_mₑ": 2.1, "electron_masses_by_direction_mₑ": {"in the ab plane": 2.7, "along c": 1.5}, "electron_density_of_states_mass_mₑ": 1.4, "effective_density_of_conduction_states_at_300_K_per_cm3": 4e+19, "conduction_bottom_at": "Γ", "distance_to_the_next_conduction_band_of_its_spin_eV": 0.04, "distance_to_the_conduction_bottom_of_the_other_spin_eV": 0.45, "hole_mass_mₑ": 1.9, "hole_masses_by_direction_mₑ": {"in the ab plane": 2.2, "along c": 1.4}, "hole_density_of_states_mass_mₑ": 1.2, "effective_density_of_valence_states_at_300_K_per_cm3": 3.1e+19, "valence_top_at": "zone-boundary point k = (0, 0, 1)", "distance_to_the_next_valence_band_of_its_spin_eV": 2.54, "distance_to_the_valence_top_of_the_other_spin_eV": 2.13}, "ground_state": {"method": "r²SCAN+rVV10", "program": "dft", "energy_above_hull_meV_per_atom": 0, "magnetic_order": "ferromagnetic", "kind_of_order_is_decided_in_this_method": false}, "notes_on_the_results": {"notes": ["The gap of these bands, 0.13 eV, is well under HSE06's, 1.23, so their edges may be other states than the real ones, or have other shapes.", "The remaining notes are on the crystal's structure and ground state.", "The magnetic order is undecided, since the lowest states are too close to rank with confidence.", "A distortion to a lower symmetry strains the crystal by up to 0.4% and shifts atoms by up to 0.01 Å, which is averaged out in the structure that is given."]}, "run_times": {"this_property": ["r²SCAN+rVV10 single point with band energies, 5 runs (9 atoms, 144 k-points, spin-polarised): from 9 s (bands at 40 k-points) to 29 s (bands at 223 k-points) on 16 vCPUs (Intel Xeon), summing to 1.9 min.", "BoltzTraP2, band interpolation and Boltzmann transport (9 atoms, 4 bands, 361 irreducible k-points): 5 s on 4 vCPUs (AMD EPYC).", "Together these used 31 vCPU-minutes."]}}